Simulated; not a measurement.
{"formula": "CsYScI6", "space_group": "C2", "property": "band gap", "method": {"name": "HSE06, without phonons or spin–orbit coupling, but for the values that name the coupling", "program": "dft", "known_error": "We have no test on such magnets, and in our tests on 44 magnetic insulators of 3d metals HSE06 missed the measured gap by 0.7 eV on average."}, "notes": ["Whether the gap is direct is judged in the zone of the magnetic cell, which is twice as large as the crystal's primitive cell and folds its bands.", "That is with the moments along c, and is only an estimate, since a magnet's band edges may be other states in the two methods.", "The remaining notes are on the crystal's structure and ground state.", "r²SCAN+rVV10 can choose the wrong magnetic order, or give one to a crystal that really has none."], "structure": {"cell": {"a": 7.501, "b": 12.723, "c": 9.012, "beta": 93.28}, "sites": [["Cs", "2a", 0, 0, 0], ["Y", "2b", 0, 0.6496, 0.5], ["Sc", "2b", 0, 0.35, 0.5], ["I", "4c", 0.13, 0.4955, 0.2793], ["I", "4c", 0.1544, 0.1775, 0.3143], ["I", "4c", 0.1645, 0.8282, 0.3182]], "relaxed_in": "r²SCAN+rVV10", "starting_structure": "a calculated one from the Alexandria database"}, "values": {"band_gap_eV": 1.58, "gap_type": "indirect, but nearly direct", "least_direct_gap_eV": 1.6, "band_gap_with_spin_orbit_eV": 1.57, "sizes_of_the_largest_moments_within_atomic_spheres_μB": {"Sc": 0.59}}, "ground_state": {"method": "r²SCAN+rVV10", "program": "dft", "energy_above_hull_meV_per_atom": 61, "band_gap_eV": 0.8, "band_gap_with_spin_orbit_eV": 0.79, "magnetic_order": "antiferromagnetic"}, "notes_on_the_results": {"notes": ["The gap with spin–orbit coupling is HSE06's, less the 0.01 eV that the coupling takes from the gap in r²SCAN+rVV10 on this structure."]}, "run_times": {"this_property": ["HSE06 single point with band energies (18 atoms, 12 k-points, bands at 3 k-points, spin-polarised): 2.7 min on 32 vCPUs (Intel Xeon)."]}}